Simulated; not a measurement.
{"material": "amorphous SiO₂/largely crystalline HfO₂ with an oxide layer of 75% Sr and 25% B", "family": "dipole layers between amorphous silica and largely crystalline hafnia", "design": {"dopant": "B", "codopant": "Sr", "share": 75}, "added_cations_1e14_per_cm2": {"B": 1.81, "Sr": 5.44}, "method": "Learned potentials made this structure. NEP89 quenched the two films, and PET-MAD relaxed them, and then, with every mass set to 25 u, melted the middle of the stack at 5000 K, held it at 3200 K for 4.5 ps, cooled it to 1400 K in 9 ps and then to 100 K, and relaxed it. r²SCAN at 500 eV (PAW, Γ point, dipole correction) then relaxed it for up to 12 steps, towards 0.12 eV/Å. Atoms tagged 0 stayed where the potentials put them, and those tagged 2 moved as one body. The undoped stacks' and crystalline oxides' values were calculated beforehand in the DFT code, with the same PAW files. A threshold shift is the vacuum step of a blank, which is the same stack with a layer of HfO₂, less this stack's.", "check_against_measurements": "This method missed its check: for six elements, differences between mean shifts were 0.32 V off, where 0.25 was allowed and predicting no change gives 0.44. That supports a large change's direction, and not its size. The other quantities are unchecked. No measured shift was compared for B. Measured with Sr alone, in other stacks: the most negative of five caps of unknown dose (Kirsch et al., Applied Physics Letters, 2008), whose shifts were 0.25 to 0.6 V in size (Sivasubramani et al., VLSI Symposium 2007).", "limits": "There is no silicon channel, gate metal or fixed charge, and the layer was put at the interface by hand. The potentials have no explicit long-range electrostatics. PET-MAD's energies favour large dipoles more than r²SCAN's do, so it probably exaggerates differences between layers. The slab's free faces can set its gap. The melt's height is fixed by an assumed volume for each oxide, which the added thickness mostly repeats.", "note": "This is one small glass. Its step scatters from glass to glass by 0.6 to 1.2 V, depending on the layer, so only the mean of many is a prediction. A state's shares are as the DFT code divides it among the atoms, and another division would give other shares.", "zero_of_the_shifts": "The blank only adds HfO₂ to HfO₂, which should shift nothing, yet its vacuum step lies 0.26 ± 0.05 V from that of the stack with no layer, for an unknown cause. So the zero of these shifts is unsure by about that much, and those from the blank were mostly more negative than the measured ones.", "threshold_shift_of_all_cells_V": {"mean": -0.932, "standard_error": 0.089, "cells": 127, "mean_from_the_stack_with_no_layer": -0.661}, "r2SCAN": {"vacuum_step_hafnia_less_silica_eV": -1.329, "slab_gap_eV": 3.957, "highest_filled_state_shares": {"O": 0.94, "Si": 0.02, "Hf": 0.0, "B": 0.0, "Sr": 0.03}, "lowest_empty_state_shares": {"O": 0.4, "Si": 0.0, "Hf": 0.6, "B": 0.0, "Sr": 0.0}, "threshold_shift_V": -0.347, "largest_force_left_eV_per_angstrom": 0.066, "dopants": {"B": {"effective_coordination_number": 2.93, "oxygen_bond_angstrom": 1.364, "share_of_its_oxygens_on_Si": 0.5, "share_of_its_oxygens_on_Hf": 0.5}, "Sr": {"effective_coordination_number": 4.88, "oxygen_bond_angstrom": 2.483, "share_of_its_oxygens_on_Si": 0.65, "share_of_its_oxygens_on_Hf": 0.46}}, "Si_O_Si_bridges": 42, "oxygens_on_one_Si": 13, "O_O_bonds": 0}, "structure_from_the_learned_potentials": {"cell_angstrom": [10.5, 10.5, 29.0], "elements": "O O O O Si O O Si Si Si O O Si O O O O Si Si O O O O O Si Si O Si O O O O O Si Si Si O Si Si Si Si O O O O O O Si O O O O O O O O O O Si Si Si O O Si O O Si O O O Si O O O Hf O O Hf O O O Hf O O Hf O Hf Hf O O O O Hf Hf Hf O O O Hf Hf O O O O O O O Hf Hf Hf Hf O O Hf Hf O O O O Hf O O Hf Hf O Hf O Hf O O O Hf O O O O O O Hf O O O O O O O B B O Sr Sr Sr Sr O O O Sr O O Sr O", "tags": "01001011111001110110111010011010100000000111001001101010000100000110111021211212122221222112111221122222221111111222111112112112121212122222121111111111111111111", "positions_angstrom": [[6.782, 2.084, 7.469], [9.294, 8.777, 10.791], [2.41, 1.189, 8.266], [6.141, 0.869, 5.229], [10.22, 10.308, 14.497], [6.708, 7.78, 6.497], [4.744, 6.915, 15.27], [10.057, 10.17, 11.347], [10.154, 4.855, 9.744], [4.26, 8.452, 15.531], [4.135, 2.42, 14.772], [4.824, 8.987, 5.35], [7.979, 6.825, 6.916], [5.883, 10.008, 12.05], [4.912, 6.112, 9.758], [5.201, 7.466, 12.043], [10.348, 5.186, 8.151], [2.251, 0.435, 9.85], [8.734, 7.507, 9.855], [9.706, 1.882, 7.871], [9.603, 10.499, 12.884], [7.192, 8.198, 13.646], [9.803, 6.392, 10.363], [5.014, 4.557, 7.666], [5.194, 10.192, 10.594], [10.426, 5.354, 6.535], [1.465, 5.712, 6.084], [2.274, 3.429, 10.812], [2.209, 9.388, 9.2], [2.702, 5.34, 8.361], [8.991, 3.91, 10.235], [10.083, 3.88, 5.979], [1.822, 1.914, 10.486], [9.359, 0.531, 8.706], [7.016, 2.098, 5.856], [4.957, 0.007, 5.957], [5.346, 5.989, 5.407], [6.513, 0.741, 8.326], [1.21, 9.049, 7.989], [5.143, 7.518, 6.017], [9.977, 2.309, 6.325], [7.28, 7.13, 10.486], [9.38, 0.8, 10.322], [1.107, 4.472, 10.379], [9.336, 6.486, 6.04], [7.905, 10.429, 8.344], [3.702, 0.261, 10.716], [2.366, 6.455, 7.234], [0.948, 1.643, 5.99], [5.341, 8.779, 9.803], [6.069, 0.917, 9.877], [7.331, 5.355, 7.105], [1.154, 0.502, 14.625], [8.602, 1.874, 5.516], [3.723, 3.748, 10.026], [1.222, 7.476, 7.78], [6.362, 3.542, 5.456], [3.753, 7.246, 6.88], [2.174, 0.802, 6.67], [5.66, 7.322, 10.491], [5.979, 4.816, 6.386], [10.334, 9.829, 8.265], [5.356, 10.391, 7.555], [4.13, 4.898, 8.982], [1.809, 9.721, 6.642], [10.224, 8.676, 14.643], [5.596, 3.066, 14.569], [3.577, 0.885, 5.85], [1.136, 10.241, 11.17], [6.324, 2.73, 13.208], [5.807, 8.653, 13.025], [8.545, 7.534, 8.235], [7.626, 5.591, 21.944], [9.324, 2.004, 20.007], [2.374, 6.71, 22.241], [9.388, 7.074, 20.052], [5.547, 3.885, 19.15], [9.376, 1.458, 22.242], [8.512, 3.832, 17.002], [7.624, 8.117, 21.752], [9.192, 0.27, 15.713], [4.124, 4.126, 23.341], [4.116, 2.869, 21.758], [5.875, 8.082, 23.704], [2.374, 1.461, 22.242], [6.21, 5.621, 16.588], [5.876, 6.708, 22.236], [4.124, 9.375, 23.339], [2.377, 5.276, 23.771], [0.498, 1.636, 17.932], [2.691, 8.493, 15.855], [0.621, 8.116, 21.755], [7.803, 8.397, 19.641], [9.5, 0.297, 17.785], [4.101, 2.499, 19.58], [5.878, 5.274, 23.765], [0.622, 2.867, 21.76], [5.644, 9.37, 19.461], [5.883, 0.18, 18.024], [5.876, 1.459, 22.241], [9.375, 2.831, 23.713], [2.372, 8.083, 23.71], [5.874, 0.023, 23.768], [2.376, 0.025, 23.769], [4.124, 0.344, 21.949], [7.624, 2.866, 21.757], [7.698, 9.728, 17.926], [6.078, 5.724, 18.57], [7.514, 2.908, 19.647], [0.758, 2.735, 19.54], [4.016, 8.105, 19.67], [2.277, 6.871, 20.136], [0.288, 9.36, 17.517], [0.624, 9.372, 23.34], [7.625, 9.371, 23.338], [9.376, 0.021, 23.769], [2.674, 3.789, 19.005], [7.866, 4.813, 19.299], [5.961, 6.968, 20.166], [9.28, 5.623, 17.95], [0.603, 6.937, 18.065], [7.625, 0.342, 21.951], [2.181, 5.623, 18.39], [0.894, 7.249, 15.769], [9.374, 8.08, 23.707], [0.617, 8.404, 19.464], [0.285, 4.547, 18.827], [7.626, 4.125, 23.337], [5.977, 1.528, 20.074], [9.374, 5.274, 23.767], [5.275, 4.743, 14.596], [0.625, 4.123, 23.344], [2.502, 9.251, 19.157], [5.874, 2.834, 23.709], [4.625, 9.136, 14.072], [0.625, 0.34, 21.95], [0.627, 5.589, 21.951], [2.374, 2.833, 23.714], [9.377, 6.708, 22.238], [4.116, 8.119, 21.755], [7.685, 7.079, 18.119], [4.124, 5.593, 21.95], [5.113, 9.35, 16.629], [2.094, 5.638, 16.444], [9.476, 9.653, 19.687], [2.54, 3.45, 12.378], [7.578, 2.898, 16.783], [5.443, 5.745, 15.508], [2.346, 1.578, 20.176], [7.671, 2.405, 11.42], [2.935, 1.126, 13.095], [2.306, 0.252, 16.91], [2.786, 4.771, 14.266], [1.02, 6.4, 14.046], [7.477, 1.833, 17.806], [4.26, 1.336, 17.985], [9.505, 7.022, 12.966], [9.51, 6.446, 16.118], [4.124, 6.536, 18.356], [7.904, 8.293, 15.927], [6.615, 2.766, 15.842]]}, "structure_after_r2SCAN": {"cell_angstrom": [10.5, 10.5, 29.0], "elements": "O O O O Si O O Si Si Si O O Si O O O O Si Si O O O O O Si Si O Si O O O O O Si Si Si O Si Si Si Si O O O O O O Si O O O O O O O O O O Si Si Si O O Si O O Si O O O Si O O O Hf O O Hf O O O Hf O O Hf O Hf Hf O O O O Hf Hf Hf O O O Hf Hf O O O O O O O Hf Hf Hf Hf O O Hf Hf O O O O Hf O O Hf Hf O Hf O Hf O O O Hf O O O O O O Hf O O O O O O O B B O Sr Sr Sr Sr O O O Sr O O Sr O", "tags": "01001011111001110110111010011010100000000111001001101010000100000110111021211212122221222112111221122222221111111222111112112112121212122222121111111111111111111", "positions_angstrom": [[6.782, 2.084, 7.469], [9.278, 8.786, 10.781], [2.41, 1.189, 8.266], [6.141, 0.869, 5.229], [10.19, 10.354, 14.417], [6.708, 7.78, 6.497], [4.572, 6.91, 15.084], [10.047, 10.181, 11.322], [10.148, 4.862, 9.741], [4.163, 8.452, 15.444], [4.12, 2.514, 14.813], [4.824, 8.987, 5.35], [7.979, 6.825, 6.916], [5.869, 10.024, 12.019], [4.917, 6.114, 9.744], [5.127, 7.499, 12.003], [10.348, 5.186, 8.151], [2.236, 0.436, 9.84], [8.719, 7.515, 9.85], [9.706, 1.882, 7.871], [9.554, 10.552, 12.833], [7.117, 8.189, 13.595], [9.781, 6.397, 10.356], [5.014, 4.557, 7.666], [5.178, 10.211, 10.567], [10.426, 5.354, 6.535], [1.465, 5.712, 6.084], [2.258, 3.42, 10.782], [2.212, 9.387, 9.194], [2.702, 5.34, 8.361], [8.976, 3.928, 10.231], [10.083, 3.88, 5.979], [1.779, 1.918, 10.451], [9.359, 0.531, 8.706], [7.016, 2.098, 5.856], [4.957, 0.007, 5.957], [5.346, 5.989, 5.407], [6.513, 0.741, 8.326], [1.21, 9.049, 7.989], [5.143, 7.518, 6.017], [9.977, 2.309, 6.325], [7.262, 7.15, 10.491], [9.374, 0.812, 10.308], [1.099, 4.483, 10.372], [9.336, 6.486, 6.04], [7.905, 10.429, 8.344], [3.69, 0.282, 10.698], [2.366, 6.455, 7.234], [0.948, 1.643, 5.99], [5.332, 8.798, 9.772], [6.063, 0.93, 9.868], [7.331, 5.355, 7.105], [1.14, 0.512, 14.502], [8.602, 1.874, 5.516], [3.711, 3.738, 10.007], [1.222, 7.476, 7.78], [6.362, 3.542, 5.456], [3.753, 7.246, 6.88], [2.174, 0.802, 6.67], [5.638, 7.344, 10.469], [5.979, 4.816, 6.386], [10.334, 9.829, 8.265], [5.356, 10.391, 7.555], [4.13, 4.898, 8.982], [1.809, 9.721, 6.642], [10.152, 8.715, 14.564], [5.548, 3.129, 14.414], [3.577, 0.885, 5.85], [1.121, 10.24, 11.141], [6.094, 2.693, 12.998], [5.743, 8.678, 12.981], [8.545, 7.534, 8.235], [7.61, 5.676, 21.703], [9.296, 2.034, 19.688], [2.358, 6.795, 22.0], [9.392, 7.144, 19.797], [5.55, 3.934, 18.76], [9.36, 1.543, 22.001], [8.34, 3.778, 17.233], [7.608, 8.202, 21.511], [9.17, 0.362, 15.608], [4.108, 4.211, 23.1], [4.1, 2.954, 21.517], [5.859, 8.167, 23.463], [2.358, 1.546, 22.001], [6.269, 5.82, 16.308], [5.86, 6.793, 21.995], [4.108, 9.46, 23.098], [2.361, 5.361, 23.53], [0.49, 1.757, 17.684], [2.59, 8.521, 15.73], [0.606, 8.201, 21.514], [7.741, 8.524, 19.449], [9.452, 0.437, 17.7], [4.1, 2.587, 19.337], [5.862, 5.359, 23.523], [0.607, 2.952, 21.519], [5.664, 9.449, 19.376], [5.826, 0.227, 17.894], [5.86, 1.544, 22.0], [9.36, 2.916, 23.471], [2.356, 8.168, 23.469], [5.859, 0.108, 23.526], [2.36, 0.11, 23.527], [4.108, 0.429, 21.708], [7.608, 2.951, 21.516], [7.66, 9.806, 17.771], [6.06, 5.814, 18.31], [7.521, 3.047, 19.3], [0.761, 2.818, 19.302], [4.016, 8.169, 19.437], [2.291, 6.96, 19.915], [0.246, 9.506, 17.424], [0.609, 9.457, 23.098], [7.61, 9.456, 23.096], [9.36, 0.106, 23.528], [2.659, 3.851, 18.746], [7.798, 5.003, 19.249], [5.898, 7.021, 19.932], [9.285, 5.832, 17.983], [0.625, 7.061, 17.891], [7.61, 0.427, 21.709], [2.178, 5.698, 18.196], [0.831, 7.26, 15.615], [9.358, 8.165, 23.466], [0.624, 8.537, 19.28], [0.283, 4.662, 18.702], [7.611, 4.21, 23.096], [5.97, 1.635, 19.828], [9.358, 5.359, 23.525], [5.278, 4.809, 14.387], [0.61, 4.208, 23.103], [2.51, 9.347, 18.97], [5.858, 2.919, 23.468], [4.576, 9.197, 14.026], [0.61, 0.425, 21.708], [0.611, 5.674, 21.71], [2.358, 2.918, 23.473], [9.361, 6.793, 21.996], [4.1, 8.204, 21.514], [7.629, 7.201, 17.952], [4.108, 5.678, 21.708], [5.014, 9.279, 16.593], [2.047, 5.675, 16.269], [9.432, 9.738, 19.558], [2.536, 3.428, 12.344], [7.487, 2.901, 16.643], [5.421, 5.832, 15.278], [2.337, 1.665, 19.938], [7.694, 2.393, 11.42], [3.011, 1.17, 13.074], [2.259, 0.33, 16.752], [2.778, 4.877, 14.115], [0.913, 6.404, 13.899], [7.303, 1.781, 17.53], [4.216, 1.37, 17.791], [9.38, 6.993, 12.897], [9.468, 6.451, 16.062], [4.108, 6.599, 18.112], [7.892, 8.355, 15.816], [6.768, 2.957, 15.521]]}, "run_times": ["melt and quench of 2 cells with the learned potential PET-MAD, 64 runs (161 atoms): 2,542 to 6,473 s each on 4 vCPUs (AMD EPYC, Intel Xeon).", "r²SCAN relaxation, 127 runs (161 atoms): 115 to 875 s each on 16 vCPUs (AMD EPYC, Intel Xeon).", "HSE06 single point, 4 runs (161 atoms): 391 to 465 s each on 16 vCPUs (AMD EPYC)."]}